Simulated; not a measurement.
{"formula": "CePdBi", "space_group": "F-43m", "property": "Bader charges", "method": {"name": "r²SCAN+rVV10, with Bader's analysis of the density", "program": "our DFT code", "known_error": "In our tests on over 100 crystals, our DFT code's and VASP's mean charges of an element differed by 0.01 e in the median, and by about 0.3 e at most, in perchlorates, where our DFT code's match a calculation with all the electrons."}, "notes": ["A Bader charge is not an oxidation state: in a salt it's usually smaller, and in an alloy it also counts how the atoms share the space.", "Our own script averages the atoms' charges, and gives any maximum of the density on a bond between two like atoms of a non-metal or metalloid to those atoms.", "The values leave out spin–orbit coupling.", "The remaining notes are on the crystal's structure and ground state.", "r²SCAN leaves the 4f electron of trivalent Ce at the Fermi level, which can make an insulator a metal. A partly filled 4f shell has several states in r²SCAN, and a calculation can end in one that is up to 0.1 eV per atom above the lowest.", "The ground state's two gaps alone don't show whether spin–orbit coupling has inverted the bands.", "In our tests on intermetallic compounds and pnictides of trivalent Ce, HSE06 narrowed the gap in over a third, and widened it in most others. So the gap in r²SCAN+rVV10 can be too wide as well as too narrow.", "With spin–orbit coupling a gap in r²SCAN+rVV10 is usually too narrow, unless the bands are inverted, so it needn't be nearer the real one than the gap without.", "r²SCAN+rVV10 can choose the wrong magnetic order, or give one to a crystal that really has none."], "caution": "The crystal's structure or ground state is in some doubt; see the notes after the results.", "structure": {"cell": {"a": 6.827}, "sites": [["Ce", "4a", 0, 0, 0], ["Pd", "4c", 0.25, 0.25, 0.25], ["Bi", "4b", 0.5, 0.5, 0.5]], "relaxed_in": "r²SCAN+rVV10", "starting_structure": "a calculated one from the Materials Project"}, "values": {"mean_charges_e": {"Ce": 1.5, "Pd": -0.88, "Bi": -0.63}, "mean_basin_volumes_Å3": {"Ce": 22.2, "Pd": 23.0, "Bi": 34.4}}, "ground_state": {"method": "r²SCAN+rVV10", "program": "our DFT code", "energy_above_hull_meV_per_atom": 0, "magnetic_order": "antiferromagnetic", "kind_of_order_is_decided_in_this_method": false}, "notes_on_the_results": {"notes": ["The remaining notes are on the crystal's structure and ground state.", "The magnetic order is undecided, since the lowest states are too close to rank with confidence.", "The gap depends on the order: in r²SCAN+rVV10 and on the same k-points, another state, with a net moment of 1.0 μB per formula unit, has a gap that is 0.14 eV narrower."]}, "run_times": {"this_property": ["Our DFT code, r²SCAN+rVV10 single point with Bader charges (6 atoms, 256 k-points, spin-polarised): 62 s on 4 vCPUs (AMD EPYC)."]}}